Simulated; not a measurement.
{"formula": "CsAcMnSe3", "space_group": "Cmcm", "property": "magnetic ordering temperature, exchange couplings and magnons", "method": {"name": "r²SCAN linear response, with a classical Monte Carlo", "program": "The DFT code and UppASD 6.0.2", "known_error": "On insulators it came within a fifth of the measured ordering temperature for 10 of 16 in our first test, but within a quarter for only 3 of 11 in a second, where it gave 0.5 to 5 times the measured one."}, "notes": ["The spins are turned slightly, with all the electrons free to relax, and the energy is mapped on E = −Σ J e·e over pairs of unit vectors, so a positive J favours parallel spins.", "The magnons are from linear spin-wave theory without anisotropy.", "The response is on a k-mesh of 24 points, with 252 empty bands and a smearing of 0.05 eV.", "The Curie–Weiss temperature is much rougher than an ordering temperature, and can have the wrong sign where couplings compete.", "A coupling's neighbours are the number of such pairs that an atom of its first site has, on average.", "With the same couplings, quantum spins S would have mean-field and Curie–Weiss temperatures (S + 1)/S times as large as these classical ones.", "For Cr, Mn, Fe and Ni, r²SCAN's couplings are about 1.1 to 1.7 times too strong (judging by Alaei et al., arXiv:2504.15764). Classical spins order too low, which partly hides that in the temperature.", "The values leave out spin–orbit coupling.", "The remaining notes are on the crystal's structure and ground state.", "Without a U, the gap in r²SCAN+rVV10 of a compound with moments on an open d shell can be several times too narrow.", "r²SCAN+rVV10 can choose the wrong magnetic order, or give one to a crystal that really has none."], "caution": "Some of these results are doubtful; see the notes after them.", "values": {"neel_temperature_K": 32, "mean_field_temperature_K": 112, "curie_weiss_temperature_K": -145, "model_keeps_the_order": true, "magnon_bandwidth_meV": 13, "fastest_magnon_speed_km_per_s": 9.1, "slowest_magnon_speed_km_per_s": 0.21, "mean_spins_with_what_they_induce_μB": {"Mn": 4.94}, "chief_couplings": [{"pair": "Mn–Mn", "distance_Å": 4.48, "neighbours": 2, "spins": "opposed", "J_meV": -12.9}, {"pair": "Mn–Mn", "distance_Å": 6.12, "neighbours": 2, "spins": "parallel", "J_meV": -2.0}, {"pair": "Mn–Mn", "distance_Å": 7.58, "neighbours": 4, "spins": "opposed", "J_meV": -1.8}, {"pair": "Mn–Mn", "distance_Å": 9.1, "neighbours": 4, "spins": "half opposed", "J_meV": -0.13}]}, "structure": {"cell": {"a": 4.476, "b": 15.474, "c": 11.976}, "sites": [["Cs", "4c", 0, 0.2606, 0.25], ["Mn", "4c", 0, 0.5409, 0.25], ["Ac", "4a", 0, 0, 0], ["Se", "4c", 0, 0.9491, 0.25], ["Se", "8f", 0, 0.3738, 0.573]], "relaxed_in": "r²SCAN+rVV10", "starting_structure": "a guess, made by putting other elements into another crystal's structure, and relaxing or resizing it with learned potentials"}, "ground_state": {"method": "r²SCAN+rVV10", "program": "dft", "energy_above_hull_meV_per_atom": 44, "magnetic_order": "antiferromagnetic"}, "notes_on_the_results": {"notes": ["In this calculation it is an insulator.", "All of one atom's couplings add up to: Mn +28.9 meV. In such a sum each counts as positive where it favours this order. The model fades them out between 7 and 14 Å, and each sum is of the faded ones, though the chief couplings are given whole. In the model, parallel spins lie 33 meV per spin above this order, with the structure held.", "In the model this order is stable against every small turn, so no spiral, canting or other order lies lower.", "In one direction its order has next to no stiffness, since its layers or chains are hardly coupled or since couplings cancel, and a lone layer or chain of such spins never quite orders. So the Monte Carlo's figure is only an estimate: the temperature at which the order spreads across the finite sample that was simulated, or across one of its layers. Whether and where the real crystal orders would depend on its anisotropy and on quantum fluctuations, which are left out."]}, "run_times": {"this_property": ["r²SCAN single point (24 atoms, 20 k-points, spin-polarised, light settings): 29 s on 16 vCPUs (Intel Xeon).", "r²SCAN single point with exchange couplings (24 atoms, 24 k-points, spin-polarised): 8.9 min on 32 vCPUs (Intel Xeon).", "UppASD, classical Heisenberg Monte Carlo temperature scan with the model's ground state and spin waves (4 spins and 100 couplings per cell, supercells of some thousands of spins): 58 s on 16 vCPUs (AMD EPYC).", "Together these used 5.1 vCPU-hours."]}}